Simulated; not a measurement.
{"material": "Ti₃Pt₅ on Si(111)", "family": "metallic compounds on silicon and germanium", "design": {"semiconductor": "Si", "face": "(111)", "contact": "Ti3Pt5"}, "name": "Ti₃Pt₅ on Si(111)", "semiconductor": "Si", "semiconductor_face": "(111)", "contact": "Ti3Pt5", "contact_structure": "relaxed from COD 1522192", "contact_space_group": "Ibam", "spin": "none, so any magnetic order is left out", "terminating_element": null, "segregated_element": null, "method": "Periodic cells of alternating semiconductor and contact, each with two interfaces and its own orientation of the contact, which takes the strain. The learned potential PET-MAD chose each cell's endings and arrangement. Our DFT code then relaxed all but the semiconductor's middle in r²SCAN (PAW, 480 eV). A barrier joins r²SCAN's Fermi level to the bulk's HSE06 band edges through the electrostatic potential in that middle, with spin–orbit coupling in the valence edge. It and the interface energy are means of the cell's two interfaces. The interface energy is against the bulk semiconductor and the strained contact, whose strain energy is the learned potential's, at the chemical potentials given, and against the pure element for any added atoms. A relaxation has settled once its forces are under 0.12 eV/Å and the next step promises under 0.03 eV, or once they are under 0.35 eV/Å and two steps have gained under 0.03 eV.", "check_against_measurements": {"summary": "This method failed its comparison with measurements on such contacts. Against published barriers of 12 compound contacts on Si and Ge, half of them sputtered nitrides and most with one reading, it was 0.30 eV off (root mean square). The difference between two contacts was 0.36 eV off, which is worse than the 0.26 eV of predicting none, and had the right sign in only 7 of 18 pairs that differ by 0.2 eV or more. Three of the nitrides, including the worst miss, had an amorphous layer at the interface, which the calculation lacks, but it fails without them too. SiGe and interface energies are unchecked. So these values are this method's, and aren't known to be a real contact's.", "properties": {}}, "notes": ["every interface is clean and at 0 K; the search lets the outer 3 to 4 Å of each crystal mix, which for a reactive metal can take up most or all of the contact, as that may be only 11 Å thick", "the search is short and can miss the lowest arrangement, and the barriers have no image lowering or band bending", "the k-mesh is shifted to leave out the zone's centre, so states at a band's very edge aren't sampled; a negative barrier means that the Fermi level lies in the band, and its size is rough", "VASP supplied the band edges' small steps from the k-mesh to the true extrema, and the spin–orbit shift"], "caution": "Some of these results are doubtful; see the notes after them.", "electron_barrier_eV": 0.72, "hole_barrier_eV": 0.4, "hse06_band_gap_eV": 1.12, "interface_energy_J_per_m2": 0.18, "values_are": "means over the cells", "cells_without_a_result": 0, "barrier_standard_error_eV": 0.07, "barrier_standard_error_is": "from the 0.14 eV by which such a contact's cells usually scatter", "chemical_potentials_against_the_elements_eV": {"Si": 0.0, "Ti": -1.37, "Pt": -0.82}, "cells": [{"contact_face": "(112)", "contact_strains_percent": [5.1, -6.6], "area_angstrom2": 76.9, "formula": "Pt42Si99Ti20", "electron_barrier_eV": 0.7, "hole_barrier_eV": 0.42, "interface_energy_J_per_m2": 0.14, "rough_electron_barriers_at_the_semiconductors_upper_and_lower_faces_from_the_field_in_its_middle_eV": [0.79, 0.62], "k_mesh": [4, 4, 1], "largest_force_eV_per_angstrom": 0.119, "relaxation_settled": true, "thickest_mixed_layer_angstrom": 2.2, "contact_atoms": 62, "contact_atoms_over_3.6_angstrom_from_the_semiconductors": 27, "structure_from_the_learned_potential": {"lattice_angstrom": [[-7.693, 0.0, 0.0], [1.923, -9.993, 0.0], [0.956, 1.025, 37.973]], "species": ["Pt", "Ti", "Ti", "Ti", "Ti", "Pt", "Pt", "Pt", "Ti", "Pt", "Pt", "Pt", "Ti", "Si", "Pt", "Pt", "Pt", "Pt", "Si", "Si", "Si", "Si", "Si", "Si", "Si", "Pt", "Pt", "Si", "Si", "Si", "Si", "Si", "Si", "Si", "Si", "Si", "Si", "Si", "Si", "Si", "Si", "Si", "Si", "Si", "Si", "Si", "Si", "Si", "Si", "Si", "Si", "Si", "Si", "Si", "Si", "Si", "Si", "Si", "Si", "Si", "Si", "Si", "Si", "Si", "Si", "Si", "Si", "Si", "Si", "Si", "Si", "Si", "Si", "Si", "Si", "Si", "Si", "Si", "Si", "Si", "Si", "Si", "Si", "Si", "Si", "Si", "Si", "Si", "Si", "Si", "Si", "Si", "Si", "Si", "Si", "Si", "Si", "Si", "Si", "Si", "Si", "Si", "Si", "Si", "Si", "Si", "Si", "Si", "Si", "Si", "Si", "Si", "Ti", "Si", "Pt", "Pt", "Pt", "Pt", "Pt", "Si", "Si", "Si", "Pt", "Si", "Si", "Pt", "Ti", "Pt", "Pt", "Pt", "Ti", "Ti", "Ti", "Ti", "Pt", "Pt", "Pt", "Ti", "Pt", "Pt", "Pt", "Pt", "Ti", "Pt", "Pt", "Pt", "Ti", "Ti", "Ti", "Ti", "Pt", "Pt", "Pt", "Ti", "Pt", "Pt", "Pt", "Pt", "Ti", "Pt", "Pt"], "cartesian_positions_angstrom": [[-5.976, -5.698, -15.412], [-2.316, -0.78, -14.867], [-0.688, -4.912, -14.748], [-3.786, -4.065, -14.598], [-5.458, -0.061, -14.536], [-6.177, -3.339, -13.938], [1.678, -9.207, -13.95], [-1.588, -8.455, -13.937], [-4.439, -7.093, -13.771], [-1.596, -2.884, -13.407], [0.61, -6.737, -13.086], [-2.519, -5.559, -12.827], [-7.298, -1.394, -12.517], [0.18, -4.508, -12.214], [-4.702, -1.727, -12.075], [-2.159, -0.151, -12.076], [-3.734, -8.984, -11.97], [-5.078, -5.025, -11.771], [-1.433, -8.029, -11.651], [-3.138, -3.49, -11.605], [1.673, -8.733, -11.567], [-3.611, -6.748, -10.774], [-6.086, -3.056, -10.58], [1.262, -6.635, -10.601], [-4.013, -0.138, -10.534], [-1.006, -3.201, -10.574], [-1.035, -6.093, -10.473], [-0.677, -0.854, -10.273], [-3.812, -6.686, -8.358], [-1.814, -3.339, -8.342], [0.026, -6.627, -8.321], [-5.73, -3.283, -8.247], [-3.874, -0.026, -8.209], [-0.1, -0.064, -8.159], [-1.917, -5.543, -7.493], [-5.727, -5.541, -7.504], [-3.893, -8.894, -7.504], [-3.76, -2.256, -7.482], [-0.042, -8.844, -7.468], [0.028, -2.262, -7.376], [0.0, -2.221, -5.104], [0.0, -8.883, -5.104], [-3.846, -2.221, -5.104], [-3.846, -8.883, -5.104], [-5.77, -5.552, -5.104], [-1.923, -5.552, -5.104], [-5.77, -1.11, -4.318], [-5.77, -7.773, -4.318], [-1.923, -1.11, -4.318], [-1.923, -7.773, -4.318], [-3.846, -4.442, -4.318], [0.0, -4.442, -4.318], [-5.77, -1.11, -1.963], [-5.77, -7.773, -1.963], [-1.923, -1.11, -1.963], [-1.923, -7.773, -1.963], [-3.846, -4.442, -1.963], [0.0, -4.442, -1.963], [-3.846, 0.0, -1.178], [-3.846, -6.662, -1.178], [0.0, 0.0, -1.178], [0.0, -6.662, -1.178], [-1.923, -3.331, -1.178], [-5.77, -3.331, -1.178], [-3.846, 0.0, 1.178], [-3.846, -6.662, 1.178], [0.0, 0.0, 1.178], [0.0, -6.662, 1.178], [-1.923, -3.331, 1.178], [-5.77, -3.331, 1.178], [0.0, -8.883, 1.963], [-1.923, -5.552, 1.963], [-3.846, -8.883, 1.963], [-5.77, -5.552, 1.963], [0.0, -2.221, 1.963], [-3.846, -2.221, 1.963], [0.0, -8.883, 4.318], [-1.923, -5.552, 4.318], [-3.846, -8.883, 4.318], [-5.77, -5.552, 4.318], [0.0, -2.221, 4.318], [-3.846, -2.221, 4.318], [-5.77, -7.773, 5.104], [0.0, -4.442, 5.104], [-1.923, -7.773, 5.104], [-3.846, -4.442, 5.104], [-5.77, -1.11, 5.104], [-1.923, -1.11, 5.104], [-1.945, -7.781, 7.449], [-5.773, -7.79, 7.454], [-0.004, -4.432, 7.459], [-3.879, -4.44, 7.466], [-1.902, -1.107, 7.47], [-5.77, -1.118, 7.481], [-0.013, -6.664, 8.168], [-3.866, -6.657, 8.236], [-3.827, -0.009, 8.241], [-1.946, -3.339, 8.257], [-5.789, -3.336, 8.305], [-7.682, -0.003, 8.31], [-0.01, -6.648, 10.485], [-3.889, -6.668, 10.578], [-3.784, -0.014, 10.598], [-1.951, -3.337, 10.631], [-5.816, -3.372, 10.682], [-7.652, -0.003, 10.697], [0.032, -8.818, 11.379], [-3.754, -8.873, 11.389], [-1.932, -5.666, 11.466], [-5.831, -5.622, 11.484], [-3.934, -2.196, 11.522], [-0.01, -2.22, 11.563], [-2.079, -3.493, 13.156], [0.064, -7.942, 13.62], [-3.094, -8.744, 13.669], [-6.27, -5.898, 13.82], [-1.676, -6.152, 13.864], [-4.342, -1.671, 13.885], [-0.027, -2.016, 13.934], [-4.094, -6.699, 14.128], [-2.241, -1.398, 14.858], [-5.99, -3.4, 14.833], [-3.87, -4.455, 14.897], [-6.116, -0.347, 15.026], [-0.26, -4.838, 15.355], [1.064, -9.545, 15.187], [-1.685, -9.287, 15.837], [0.023, -7.208, 16.059], [-4.423, -7.993, 16.078], [-1.826, -3.278, 16.222], [-2.485, -6.341, 16.6], [-4.367, -2.285, 16.636], [-7.331, -1.926, 16.761], [-5.654, -5.632, 17.035], [-2.005, -0.833, 17.488], [-5.442, -0.089, 17.545], [-0.482, -5.034, 17.826], [1.542, -8.824, 17.87], [-3.468, -4.515, 18.115], [-6.033, -3.384, 18.477], [-1.427, -8.409, 18.361], [-4.013, -7.279, 18.683], [-1.378, -2.947, 19.064], [0.737, -6.875, 19.317], [-4.03, -1.713, 19.241], [-7.356, -1.015, 19.317], [-1.892, -6.093, 19.871], [-2.076, -0.15, 20.014], [-4.98, -5.319, 20.055], [-3.298, -9.413, 20.231], [0.285, -4.468, 20.7], [-3.046, -3.69, 20.856], [-5.86, -8.749, 20.907], [-5.675, -2.484, 21.119], [-1.114, -8.174, 21.371], [-3.755, -7.111, 21.686], [-0.952, -2.043, 21.694], [-3.6, -0.912, 21.972], [1.003, -6.663, 22.153], [-6.501, -0.469, 22.526], [-1.666, -5.444, 22.452]]}, "structure_relaxed_in_r2scan": {"lattice_angstrom": [[-7.693, 0.0, 0.0], [1.923, -9.993, 0.0], [0.919, 1.017, 37.956]], "species": ["Pt", "Ti", "Ti", "Ti", "Ti", "Pt", "Pt", "Pt", "Ti", "Pt", "Pt", "Pt", "Ti", "Si", "Pt", "Pt", "Pt", "Pt", "Si", "Si", "Si", "Si", "Si", "Si", "Si", "Pt", "Pt", "Si", "Si", "Si", "Si", "Si", "Si", "Si", "Si", "Si", "Si", "Si", "Si", "Si", "Si", "Si", "Si", "Si", "Si", "Si", "Si", "Si", "Si", "Si", "Si", "Si", "Si", "Si", "Si", "Si", "Si", "Si", "Si", "Si", "Si", "Si", "Si", "Si", "Si", "Si", "Si", "Si", "Si", "Si", "Si", "Si", "Si", "Si", "Si", "Si", "Si", "Si", "Si", "Si", "Si", "Si", "Si", "Si", "Si", "Si", "Si", "Si", "Si", "Si", "Si", "Si", "Si", "Si", "Si", "Si", "Si", "Si", "Si", "Si", "Si", "Si", "Si", "Si", "Si", "Si", "Si", "Si", "Si", "Si", "Si", "Si", "Ti", "Si", "Pt", "Pt", "Pt", "Pt", "Pt", "Si", "Si", "Si", "Pt", "Si", "Si", "Pt", "Ti", "Pt", "Pt", "Pt", "Ti", "Ti", "Ti", "Ti", "Pt", "Pt", "Pt", "Ti", "Pt", "Pt", "Pt", "Pt", "Ti", "Pt", "Pt", "Pt", "Ti", "Ti", "Ti", "Ti", "Pt", "Pt", "Pt", "Ti", "Pt", "Pt", "Pt", "Pt", "Ti", "Pt", "Pt"], "cartesian_positions_angstrom": [[-5.941, -5.697, -15.381], [-2.339, -0.758, -14.875], [-0.678, -4.904, -14.729], [-3.786, -4.044, -14.567], [-5.463, -0.086, -14.51], [-6.186, -3.332, -13.97], [1.678, -9.172, -13.912], [-1.64, -8.459, -13.956], [-4.412, -7.09, -13.741], [-1.619, -2.851, -13.423], [0.587, -6.703, -13.133], [-2.485, -5.552, -12.766], [-7.309, -1.387, -12.516], [0.234, -4.494, -12.201], [-4.77, -1.728, -12.009], [-2.26, -0.078, -12.08], [-3.744, -9.03, -11.874], [-5.053, -5.02, -11.795], [-1.488, -7.97, -11.68], [-3.152, -3.42, -11.65], [1.652, -8.771, -11.553], [-3.61, -6.781, -10.767], [-6.055, -3.118, -10.544], [1.297, -6.674, -10.635], [-4.019, -0.174, -10.484], [-0.998, -3.179, -10.623], [-0.981, -6.078, -10.466], [-0.785, -0.816, -10.302], [-3.793, -6.69, -8.351], [-1.808, -3.356, -8.364], [0.03, -6.656, -8.33], [-5.737, -3.315, -8.221], [-3.886, -0.039, -8.176], [-0.11, -0.074, -8.189], [-1.902, -5.548, -7.491], [-5.728, -5.569, -7.499], [-3.911, -8.903, -7.508], [-3.757, -2.279, -7.484], [-0.044, -8.859, -7.462], [0.018, -2.269, -7.384], [0.0, -2.221, -5.104], [0.0, -8.883, -5.104], [-3.846, -2.221, -5.104], [-3.846, -8.883, -5.104], [-5.77, -5.552, -5.104], [-1.923, -5.552, -5.104], [-5.77, -1.11, -4.318], [-5.77, -7.773, -4.318], [-1.923, -1.11, -4.318], [-1.923, -7.773, -4.318], [-3.846, -4.442, -4.318], [0.0, -4.442, -4.318], [-5.77, -1.11, -1.963], [-5.77, -7.773, -1.963], [-1.923, -1.11, -1.963], [-1.923, -7.773, -1.963], [-3.846, -4.442, -1.963], [0.0, -4.442, -1.963], [-3.846, 0.0, -1.178], [-3.846, -6.662, -1.178], [0.0, 0.0, -1.178], [0.0, -6.662, -1.178], [-1.923, -3.331, -1.178], [-5.77, -3.331, -1.178], [-3.846, 0.0, 1.178], [-3.846, -6.662, 1.178], [0.0, 0.0, 1.178], [0.0, -6.662, 1.178], [-1.923, -3.331, 1.178], [-5.77, -3.331, 1.178], [0.0, -8.883, 1.963], [-1.923, -5.552, 1.963], [-3.846, -8.883, 1.963], [-5.77, -5.552, 1.963], [0.0, -2.221, 1.963], [-3.846, -2.221, 1.963], [0.0, -8.883, 4.318], [-1.923, -5.552, 4.318], [-3.846, -8.883, 4.318], [-5.77, -5.552, 4.318], [0.0, -2.221, 4.318], [-3.846, -2.221, 4.318], [-5.77, -7.773, 5.104], [0.0, -4.442, 5.104], [-1.923, -7.773, 5.104], [-3.846, -4.442, 5.104], [-5.77, -1.11, 5.104], [-1.923, -1.11, 5.104], [-1.936, -7.772, 7.449], [-5.761, -7.786, 7.456], [0.006, -4.432, 7.46], [-3.876, -4.433, 7.467], [-1.891, -1.098, 7.466], [-5.76, -1.114, 7.487], [-0.0, -6.662, 8.172], [-3.856, -6.645, 8.234], [-3.812, -0.001, 8.232], [-1.936, -3.332, 8.238], [-5.785, -3.332, 8.316], [-7.673, 0.002, 8.31], [0.015, -6.64, 10.488], [-3.867, -6.669, 10.572], [-3.77, 0.0, 10.58], [-1.948, -3.34, 10.612], [-5.811, -3.371, 10.701], [-7.649, -0.004, 10.697], [0.042, -8.816, 11.385], [-3.742, -8.885, 11.365], [-1.906, -5.666, 11.448], [-5.804, -5.626, 11.476], [-3.931, -2.17, 11.506], [-0.011, -2.21, 11.591], [-2.125, -3.473, 13.137], [0.087, -7.926, 13.622], [-3.184, -8.769, 13.66], [-6.227, -5.903, 13.8], [-1.651, -6.138, 13.84], [-4.29, -1.693, 13.859], [-0.06, -2.11, 13.974], [-4.059, -6.694, 14.119], [-2.25, -1.382, 14.926], [-5.943, -3.379, 14.886], [-3.833, -4.449, 14.808], [-6.112, -0.389, 15.001], [-0.239, -4.856, 15.341], [1.096, -9.553, 15.18], [-1.701, -9.269, 15.803], [0.06, -7.236, 16.049], [-4.426, -7.964, 16.083], [-1.792, -3.291, 16.232], [-2.495, -6.301, 16.58], [-4.336, -2.333, 16.671], [-7.306, -1.922, 16.808], [-5.661, -5.576, 17.006], [-2.007, -0.828, 17.482], [-5.458, -0.104, 17.513], [-0.458, -5.062, 17.821], [1.506, -8.786, 17.87], [-3.451, -4.523, 18.142], [-6.043, -3.392, 18.539], [-1.43, -8.404, 18.357], [-4.025, -7.283, 18.687], [-1.387, -2.967, 19.065], [0.688, -6.85, 19.398], [-4.017, -1.698, 19.218], [-7.352, -1.038, 19.317], [-1.914, -6.1, 19.873], [-2.092, -0.16, 20.029], [-4.987, -5.331, 20.058], [-3.303, -9.407, 20.205], [0.271, -4.446, 20.726], [-3.11, -3.674, 20.872], [-5.838, -8.766, 20.834], [-5.729, -2.455, 21.093], [-1.129, -8.176, 21.333], [-3.771, -7.109, 21.652], [-0.999, -2.046, 21.67], [-3.656, -0.923, 21.975], [1.0, -6.69, 22.154], [-6.58, -0.446, 22.558], [-1.703, -5.408, 22.444]]}}, {"contact_face": "(112)", "contact_strains_percent": [5.1, -6.6], "area_angstrom2": 76.9, "formula": "Pt41Si83Ti20", "electron_barrier_eV": 0.69, "hole_barrier_eV": 0.43, "interface_energy_J_per_m2": 0.39, "rough_electron_barriers_at_the_semiconductors_upper_and_lower_faces_from_the_field_in_its_middle_eV": [0.93, 0.45], "k_mesh": [4, 4, 1], "largest_force_eV_per_angstrom": 0.057, "relaxation_settled": true, "thickest_mixed_layer_angstrom": 1.4, "contact_atoms": 61, "contact_atoms_over_3.6_angstrom_from_the_semiconductors": 28, "structure_from_the_learned_potential": {"lattice_angstrom": [[-7.693, 0.0, 0.0], [1.923, -9.993, 0.0], [0.65, 0.075, 33.897]], "species": ["Pt", "Ti", "Ti", "Ti", "Ti", "Pt", "Pt", "Pt", "Ti", "Ti", "Pt", "Pt", "Pt", "Si", "Pt", "Pt", "Pt", "Si", "Si", "Pt", "Si", "Si", "Si", "Ti", "Pt", "Si", "Si", "Si", "Si", "Si", "Si", "Si", "Si", "Si", "Si", "Si", "Si", "Si", "Si", "Si", "Si", "Si", "Si", "Si", "Si", "Si", "Si", "Si", "Si", "Si", "Si", "Si", "Si", "Si", "Si", "Si", "Si", "Si", "Si", "Si", "Si", "Si", "Si", "Si", "Si", "Si", "Si", "Si", "Si", "Si", "Si", "Si", "Si", "Si", "Si", "Si", "Si", "Si", "Si", "Si", "Si", "Si", "Si", "Si", "Si", "Si", "Si", "Si", "Si", "Si", "Si", "Si", "Si", "Si", "Si", "Si", "Si", "Si", "Si", "Si", "Pt", "Si", "Pt", "Pt", "Pt", "Si", "Pt", "Pt", "Pt", "Ti", "Pt", "Pt", "Pt", "Ti", "Ti", "Ti", "Ti", "Pt", "Pt", "Pt", "Ti", "Pt", "Pt", "Pt", "Pt", "Ti", "Pt", "Pt", "Pt", "Ti", "Ti", "Ti", "Ti", "Pt", "Pt", "Pt", "Ti", "Pt", "Pt", "Pt", "Pt", "Ti", "Pt", "Pt"], "cartesian_positions_angstrom": [[-0.026, -4.653, -14.734], [-3.518, -9.73, -14.416], [-5.29, -5.496, -14.156], [-2.214, -0.268, -14.006], [-2.259, -6.21, -13.889], [0.357, -7.145, -13.555], [0.184, -1.131, -13.42], [-4.183, -1.915, -13.194], [-1.516, -3.108, -13.111], [-4.794, -7.961, -12.707], [-2.026, -8.523, -12.574], [-6.527, -3.572, -12.432], [-3.808, -4.82, -12.103], [-6.554, -5.814, -11.735], [-5.775, -0.431, -11.466], [-1.88, -0.763, -11.431], [-1.084, -4.809, -11.182], [-2.621, -6.705, -11.007], [-5.018, -2.711, -10.772], [-0.166, -7.518, -10.603], [-2.601, -2.956, -10.585], [-5.823, -9.324, -10.455], [-1.815, -9.708, -10.451], [0.087, -2.122, -10.319], [-4.962, -6.957, -10.365], [-5.735, -3.31, -8.417], [0.011, -6.745, -8.363], [-1.952, -3.312, -8.298], [-3.8, -6.693, -8.27], [-5.737, -9.957, -8.184], [-1.897, -9.954, -8.139], [-5.768, -5.561, -7.566], [0.026, -2.23, -7.52], [-1.874, -5.561, -7.513], [-3.867, -2.201, -7.449], [0.027, -8.878, -7.399], [-3.816, -8.864, -7.403], [0.0, -2.221, -5.104], [0.0, -8.883, -5.104], [-3.846, -2.221, -5.104], [-3.846, -8.883, -5.104], [-5.77, -5.552, -5.104], [-1.923, -5.552, -5.104], [-5.77, -1.11, -4.318], [-5.77, -7.773, -4.318], [-1.923, -1.11, -4.318], [-1.923, -7.773, -4.318], [-3.846, -4.442, -4.318], [0.0, -4.442, -4.318], [-5.77, -1.11, -1.963], [-5.77, -7.773, -1.963], [-1.923, -1.11, -1.963], [-1.923, -7.773, -1.963], [-3.846, -4.442, -1.963], [0.0, -4.442, -1.963], [-3.846, 0.0, -1.178], [-3.846, -6.662, -1.178], [0.0, 0.0, -1.178], [0.0, -6.662, -1.178], [-1.923, -3.331, -1.178], [-5.77, -3.331, -1.178], [-3.846, 0.0, 1.178], [-3.846, -6.662, 1.178], [0.0, 0.0, 1.178], [0.0, -6.662, 1.178], [-1.923, -3.331, 1.178], [-5.77, -3.331, 1.178], [0.0, -8.883, 1.963], [-1.923, -5.552, 1.963], [-3.846, -8.883, 1.963], [-5.77, -5.552, 1.963], [0.0, -2.221, 1.963], [-3.846, -2.221, 1.963], [0.0, -8.883, 4.318], [-1.923, -5.552, 4.318], [-3.846, -8.883, 4.318], [-5.77, -5.552, 4.318], [0.0, -2.221, 4.318], [-3.846, -2.221, 4.318], [-5.77, -7.773, 5.104], [0.0, -4.442, 5.104], [-1.923, -7.773, 5.104], [-3.846, -4.442, 5.104], [-5.77, -1.11, 5.104], [-1.923, -1.11, 5.104], [-5.78, -1.153, 7.408], [-1.954, -1.161, 7.417], [-5.76, -7.787, 7.473], [-0.035, -4.341, 7.485], [-1.916, -7.79, 7.492], [-3.838, -4.43, 7.549], [-0.027, -0.064, 8.167], [0.019, -6.586, 8.16], [-3.865, -0.06, 8.212], [-3.834, -6.709, 8.312], [-5.776, -3.312, 8.361], [-1.95, -3.265, 8.466], [-4.148, -1.081, 10.365], [-0.149, -0.541, 10.466], [0.188, -6.349, 10.472], [-5.795, -2.834, 10.644], [-3.78, -7.277, 10.641], [-2.059, -2.326, 10.768], [-1.378, -8.002, 11.156], [1.416, -8.31, 11.362], [-3.79, -3.884, 11.552], [-3.754, -9.54, 11.543], [-5.431, -5.672, 11.591], [-0.249, -4.392, 11.802], [-2.336, -0.048, 12.353], [-2.666, -5.908, 12.357], [0.253, -1.525, 12.592], [-4.314, -1.796, 12.808], [-0.064, -6.84, 13.169], [-1.845, -2.847, 13.374], [-4.655, -7.524, 13.331], [-6.242, -3.673, 13.616], [-2.298, -8.445, 13.936], [1.256, -9.301, 14.115], [-3.724, -4.312, 14.274], [-5.89, -0.433, 14.455], [-0.819, -4.79, 14.682], [-5.916, -5.922, 14.953], [-2.823, -0.82, 14.968], [-0.225, -2.029, 15.272], [-2.856, -6.364, 15.502], [-4.956, -2.508, 15.774], [-0.26, -7.589, 15.734], [-4.627, -8.228, 15.948], [-2.409, -3.228, 16.442], [-2.224, -9.113, 16.523], [0.728, -3.98, 16.642], [0.921, -9.878, 16.735], [-4.537, -4.846, 17.221], [-1.278, -5.595, 17.402], [-6.104, -0.668, 17.267], [-6.323, -6.771, 17.605], [-3.151, -1.085, 17.925], [-0.553, -2.165, 18.192], [-3.315, -7.19, 18.345], [-0.702, -8.308, 18.493], [-5.249, -2.648, 18.794], [-5.392, -8.876, 18.821], [-2.646, -3.809, 19.046]]}, "structure_relaxed_in_r2scan": {"lattice_angstrom": [[-7.693, 0.0, 0.0], [1.923, -9.993, 0.0], [0.669, 0.119, 33.854]], "species": ["Pt", "Ti", "Ti", "Ti", "Ti", "Pt", "Pt", "Pt", "Ti", "Ti", "Pt", "Pt", "Pt", "Si", "Pt", "Pt", "Pt", "Si", "Si", "Pt", "Si", "Si", "Si", "Ti", "Pt", "Si", "Si", "Si", "Si", "Si", "Si", "Si", "Si", "Si", "Si", "Si", "Si", "Si", "Si", "Si", "Si", "Si", "Si", "Si", "Si", "Si", "Si", "Si", "Si", "Si", "Si", "Si", "Si", "Si", "Si", "Si", "Si", "Si", "Si", "Si", "Si", "Si", "Si", "Si", "Si", "Si", "Si", "Si", "Si", "Si", "Si", "Si", "Si", "Si", "Si", "Si", "Si", "Si", "Si", "Si", "Si", "Si", "Si", "Si", "Si", "Si", "Si", "Si", "Si", "Si", "Si", "Si", "Si", "Si", "Si", "Si", "Si", "Si", "Si", "Si", "Pt", "Si", "Pt", "Pt", "Pt", "Si", "Pt", "Pt", "Pt", "Ti", "Pt", "Pt", "Pt", "Ti", "Ti", "Ti", "Ti", "Pt", "Pt", "Pt", "Ti", "Pt", "Pt", "Pt", "Pt", "Ti", "Pt", "Pt", "Pt", "Ti", "Ti", "Ti", "Ti", "Pt", "Pt", "Pt", "Ti", "Pt", "Pt", "Pt", "Pt", "Ti", "Pt", "Pt"], "cartesian_positions_angstrom": [[0.019, -4.687, -14.733], [-3.491, -9.784, -14.351], [-5.23, -5.532, -14.144], [-2.196, -0.31, -14.006], [-2.195, -6.244, -13.891], [0.387, -7.16, -13.54], [0.18, -1.237, -13.385], [-4.143, -1.946, -13.167], [-1.497, -3.198, -13.143], [-4.695, -7.909, -12.664], [-1.944, -8.57, -12.598], [-6.43, -3.613, -12.45], [-3.738, -4.878, -12.142], [-6.536, -5.833, -11.735], [-5.786, -0.38, -11.492], [-1.935, -0.724, -11.434], [-1.026, -4.775, -11.171], [-2.545, -6.716, -11.069], [-5.001, -2.639, -10.775], [-0.135, -7.525, -10.578], [-2.63, -2.95, -10.617], [-5.854, -9.262, -10.472], [-1.851, -9.679, -10.431], [0.087, -2.091, -10.468], [-4.88, -6.888, -10.325], [-5.74, -3.277, -8.43], [-0.013, -6.732, -8.352], [-1.963, -3.307, -8.325], [-3.818, -6.705, -8.211], [-5.769, -9.968, -8.217], [-1.904, -9.953, -8.123], [-5.796, -5.53, -7.59], [0.012, -2.234, -7.52], [-1.89, -5.551, -7.514], [-3.867, -2.207, -7.45], [0.023, -8.862, -7.395], [-3.846, -8.889, -7.402], [0.0, -2.221, -5.104], [0.0, -8.883, -5.104], [-3.846, -2.221, -5.104], [-3.846, -8.883, -5.104], [-5.77, -5.552, -5.104], [-1.923, -5.552, -5.104], [-5.77, -1.11, -4.318], [-5.77, -7.773, -4.318], [-1.923, -1.11, -4.318], [-1.923, -7.773, -4.318], [-3.846, -4.442, -4.318], [0.0, -4.442, -4.318], [-5.77, -1.11, -1.963], [-5.77, -7.773, -1.963], [-1.923, -1.11, -1.963], [-1.923, -7.773, -1.963], [-3.846, -4.442, -1.963], [0.0, -4.442, -1.963], [-3.846, 0.0, -1.178], [-3.846, -6.662, -1.178], [0.0, 0.0, -1.178], [0.0, -6.662, -1.178], [-1.923, -3.331, -1.178], [-5.77, -3.331, -1.178], [-3.846, 0.0, 1.178], [-3.846, -6.662, 1.178], [0.0, 0.0, 1.178], [0.0, -6.662, 1.178], [-1.923, -3.331, 1.178], [-5.77, -3.331, 1.178], [0.0, -8.883, 1.963], [-1.923, -5.552, 1.963], [-3.846, -8.883, 1.963], [-5.77, -5.552, 1.963], [0.0, -2.221, 1.963], [-3.846, -2.221, 1.963], [0.0, -8.883, 4.318], [-1.923, -5.552, 4.318], [-3.846, -8.883, 4.318], [-5.77, -5.552, 4.318], [0.0, -2.221, 4.318], [-3.846, -2.221, 4.318], [-5.77, -7.773, 5.104], [0.0, -4.442, 5.104], [-1.923, -7.773, 5.104], [-3.846, -4.442, 5.104], [-5.77, -1.11, 5.104], [-1.923, -1.11, 5.104], [-5.784, -1.171, 7.408], [-1.964, -1.172, 7.418], [-5.738, -7.793, 7.473], [-0.033, -4.345, 7.49], [-1.908, -7.789, 7.5], [-3.824, -4.425, 7.549], [-0.03, -0.067, 8.15], [0.041, -6.594, 8.135], [-3.879, -0.055, 8.223], [-3.821, -6.699, 8.312], [-5.769, -3.328, 8.346], [-1.94, -3.274, 8.466], [-4.163, -1.183, 10.353], [-0.278, -0.609, 10.421], [0.253, -6.401, 10.444], [-5.798, -2.893, 10.66], [-3.738, -7.263, 10.648], [-2.058, -2.379, 10.776], [-1.384, -7.966, 11.128], [1.395, -8.396, 11.327], [-3.809, -3.922, 11.622], [-3.726, -9.53, 11.553], [-5.418, -5.731, 11.597], [-0.261, -4.448, 11.771], [-2.411, -0.04, 12.34], [-2.654, -5.925, 12.439], [0.24, -1.515, 12.544], [-4.362, -1.779, 12.802], [-0.05, -6.872, 13.15], [-1.835, -2.852, 13.351], [-4.67, -7.577, 13.303], [-6.259, -3.655, 13.56], [-2.296, -8.464, 13.954], [1.226, -9.295, 14.113], [-3.74, -4.257, 14.266], [-5.898, -0.43, 14.424], [-0.822, -4.808, 14.639], [-5.892, -5.923, 14.929], [-2.835, -0.864, 14.976], [-0.22, -2.011, 15.241], [-2.868, -6.332, 15.504], [-4.99, -2.509, 15.806], [-0.287, -7.548, 15.692], [-4.627, -8.219, 15.9], [-2.407, -3.223, 16.401], [-2.193, -9.099, 16.518], [0.722, -3.999, 16.584], [0.941, -9.863, 16.719], [-4.547, -4.862, 17.196], [-1.226, -5.559, 17.393], [-6.105, -0.601, 17.23], [-6.27, -6.815, 17.584], [-3.149, -1.092, 17.895], [-0.532, -2.173, 18.107], [-3.273, -7.195, 18.252], [-0.649, -8.286, 18.476], [-5.273, -2.616, 18.766], [-5.319, -8.882, 18.881], [-2.66, -3.786, 18.966]]}}, {"contact_face": "(011)", "contact_strains_percent": [-2.9, -5.9], "area_angstrom2": 102.5, "formula": "Pt61Si112Ti27", "electron_barrier_eV": 0.79, "hole_barrier_eV": 0.33, "interface_energy_J_per_m2": 0.08, "rough_electron_barriers_at_the_semiconductors_upper_and_lower_faces_from_the_field_in_its_middle_eV": [0.72, 0.87], "depth_of_the_deepest_atom_whose_bonding_differs_from_the_bulks_angstrom": 3.9, "k_mesh": [4, 4, 1], "largest_force_eV_per_angstrom": 0.049, "relaxation_settled": true, "thickest_mixed_layer_angstrom": 1.9, "contact_atoms": 88, "contact_atoms_over_3.6_angstrom_from_the_semiconductors": 44, "structure_from_the_learned_potential": {"lattice_angstrom": [[-1.923, 9.993, 0.0], [-9.616, -3.331, 0.0], [-0.621, 2.785, 34.848]], "species": ["Ti", "Ti", "Ti", "Pt", "Pt", "Pt", "Ti", "Ti", "Ti", "Ti", "Ti", "Ti", "Pt", "Pt", "Pt", "Pt", "Pt", "Pt", "Pt", "Si", "Si", "Pt", "Si", "Si", "Si", "Pt", "Pt", "Pt", "Pt", "Si", "Si", "Si", "Pt", "Pt", "Si", "Si", "Si", "Si", "Si", "Si", "Si", "Si", "Si", "Si", "Si", "Si", "Si", "Si", "Si", "Si", "Si", "Si", "Si", "Si", "Si", "Si", "Si", "Si", "Si", "Si", "Si", "Si", "Si", "Si", "Si", "Si", "Si", "Si", "Si", "Si", "Si", "Si", "Si", "Si", "Si", "Si", "Si", "Si", "Si", "Si", "Si", "Si", "Si", "Si", "Si", "Si", "Si", "Si", "Si", "Si", "Si", "Si", "Si", "Si", "Si", "Si", "Si", "Si", "Si", "Si", "Si", "Si", "Si", "Si", "Si", "Si", "Si", "Si", "Si", "Si", "Si", "Si", "Si", "Si", "Si", "Si", "Si", "Si", "Si", "Si", "Si", "Si", "Si", "Si", "Si", "Si", "Si", "Si", "Si", "Si", "Pt", "Pt", "Si", "Si", "Si", "Si", "Pt", "Pt", "Si", "Si", "Pt", "Pt", "Pt", "Si", "Si", "Pt", "Pt", "Pt", "Pt", "Pt", "Pt", "Pt", "Ti", "Ti", "Ti", "Ti", "Ti", "Ti", "Pt", "Pt", "Pt", "Ti", "Ti", "Ti", "Pt", "Pt", "Pt", "Pt", "Pt", "Pt", "Pt", "Pt", "Pt", "Pt", "Pt", "Pt", "Ti", "Ti", "Ti", "Pt", "Pt", "Pt", "Ti", "Ti", "Ti", "Ti", "Ti", "Ti", "Pt", "Pt", "Pt", "Pt", "Pt", "Pt", "Pt", "Pt", "Pt", "Pt", "Pt", "Pt"], "cartesian_positions_angstrom": [[-8.643, 6.236, -14.768], [-1.613, 5.116, -14.77], [-3.957, 0.512, -14.56], [-1.889, 9.924, -14.131], [-6.832, 1.244, -13.936], [-4.092, 5.669, -14.052], [-5.289, 3.242, -13.633], [-7.944, -1.388, -13.611], [-1.632, 2.141, -13.483], [-5.828, 7.635, -13.21], [-8.625, 3.259, -13.35], [-2.451, 7.557, -12.982], [-9.4, 0.684, -13.161], [-6.88, 5.245, -12.994], [-2.316, -0.327, -12.486], [-5.344, -0.35, -12.301], [-9.607, 6.101, -12.235], [-2.337, 4.557, -12.132], [-3.835, 2.03, -11.804], [-4.512, 5.484, -11.649], [-6.477, 1.653, -11.522], [-9.672, -1.964, -11.572], [-6.601, -2.082, -11.16], [-8.087, 4.724, -10.895], [-9.76, 1.482, -10.984], [-5.949, 3.757, -10.753], [-10.176, 3.746, -10.697], [-7.904, -0.033, -10.739], [-3.851, 7.523, -10.621], [-3.925, -1.02, -10.534], [-1.924, 9.142, -10.55], [-1.818, 2.732, -10.549], [-6.639, 6.6, -10.417], [-2.039, 0.336, -9.795], [-5.77, 3.391, -8.397], [-9.662, 3.386, -8.324], [-3.821, 6.734, -8.324], [-7.692, 0.053, -8.388], [-3.918, -0.055, -8.242], [-11.488, 6.625, -8.231], [-1.891, 3.4, -8.245], [-7.614, 6.66, -8.218], [-3.862, 4.497, -7.521], [-5.793, 1.18, -7.522], [-7.648, -2.161, -7.523], [-1.899, 1.184, -7.473], [-7.695, 4.425, -7.457], [-9.577, 1.168, -7.474], [-1.924, 7.767, -7.406], [-5.726, 7.759, -7.392], [-7.693, -2.221, -5.104], [-9.616, 1.11, -5.104], [-5.77, 7.773, -5.104], [-5.77, 1.11, -5.104], [-7.693, 4.442, -5.104], [-1.923, 7.773, -5.104], [-1.923, 1.11, -5.104], [-3.846, 4.442, -5.104], [-5.77, -1.11, -4.318], [-7.693, 2.221, -4.318], [-3.846, 8.883, -4.318], [-3.846, 2.221, -4.318], [-5.77, 5.552, -4.318], [-9.616, 5.552, -4.318], [-9.616, -1.11, -4.318], [-1.923, 5.552, -4.318], [-5.77, -1.11, -1.963], [-7.693, 2.221, -1.963], [-3.846, 8.883, -1.963], [-3.846, 2.221, -1.963], [-5.77, 5.552, -1.963], [-9.616, 5.552, -1.963], [-9.616, -1.11, -1.963], [-1.923, 5.552, -1.963], [-3.846, 0.0, -1.178], [-5.77, 3.331, -1.178], [-1.923, 9.993, -1.178], [-1.923, 3.331, -1.178], [-3.846, 6.662, -1.178], [-7.693, 6.662, -1.178], [-7.693, 0.0, -1.178], [-9.616, 3.331, -1.178], [-3.846, 0.0, 1.178], [-5.77, 3.331, 1.178], [-1.923, 9.993, 1.178], [-1.923, 3.331, 1.178], [-3.846, 6.662, 1.178], [-7.693, 6.662, 1.178], [-7.693, 0.0, 1.178], [-9.616, 3.331, 1.178], [-1.923, 1.11, 1.963], [-3.846, 4.442, 1.963], [-7.693, -2.221, 1.963], [-9.616, 1.11, 1.963], [-1.923, 7.773, 1.963], [-5.77, 7.773, 1.963], [-5.77, 1.11, 1.963], [-7.693, 4.442, 1.963], [-1.923, 1.11, 4.318], [-3.846, 4.442, 4.318], [-7.693, -2.221, 4.318], [-9.616, 1.11, 4.318], [-1.923, 7.773, 4.318], [-5.77, 7.773, 4.318], [-5.77, 1.11, 4.318], [-7.693, 4.442, 4.318], [-9.616, -1.11, 5.104], [-1.923, 5.552, 5.104], [-5.77, -1.11, 5.104], [-7.693, 2.221, 5.104], [-9.616, 5.552, 5.104], [-3.846, 8.883, 5.104], [-3.846, 2.221, 5.104], [-5.77, 5.552, 5.104], [-7.699, 2.218, 7.413], [-9.65, 5.497, 7.429], [-9.577, -1.065, 7.474], [-5.816, 5.534, 7.472], [-5.783, -1.135, 7.459], [-1.824, 5.529, 7.499], [-3.832, 2.262, 7.5], [-3.825, 8.915, 7.546], [-3.843, 6.628, 8.099], [-7.754, 6.622, 8.23], [-5.791, 3.32, 8.266], [-7.626, 0.041, 8.332], [-9.538, -3.28, 8.319], [-9.54, 3.342, 8.365], [-1.906, 3.32, 8.409], [-3.875, 0.044, 8.307], [-2.77, 5.526, 9.962], [-1.825, 0.049, 9.991], [-5.055, 5.36, 10.534], [-8.246, 6.142, 10.508], [-6.606, 2.806, 10.433], [-3.804, 7.726, 10.593], [-7.092, 0.393, 10.632], [-8.869, 3.628, 10.65], [-8.865, -1.231, 10.646], [-4.717, -0.21, 10.54], [-10.707, 6.398, 10.671], [-1.466, 3.078, 10.766], [-6.247, 7.45, 11.197], [-10.245, 1.904, 11.556], [-2.839, 1.4, 11.659], [-1.871, 7.289, 12.033], [-7.02, -2.02, 12.159], [-5.167, 1.679, 12.099], [-6.747, 4.674, 12.102], [-3.882, 4.254, 12.336], [-4.094, 8.868, 12.714], [-9.047, -0.045, 12.782], [-9.346, 5.19, 12.891], [-0.29, 0.754, 13.15], [-7.601, 2.122, 13.078], [-4.963, 6.449, 13.396], [-4.74, -0.9, 13.354], [-1.844, 3.437, 13.731], [-10.115, 2.52, 13.976], [-3.111, 1.201, 13.978], [-7.538, 6.74, 14.084], [-2.264, 7.846, 14.585], [-5.072, 3.422, 14.446], [-7.361, -1.027, 14.627], [-5.708, 0.914, 14.854], [-3.129, 5.321, 14.904], [-10.197, 6.49, 14.969], [-7.699, 4.051, 14.65], [-4.683, 8.07, 15.472], [-9.667, -0.684, 15.556], [-1.289, 0.285, 15.691], [-8.214, 1.616, 15.795], [-5.805, 5.624, 15.812], [-2.79, 2.798, 16.175], [-9.767, 3.966, 16.371], [-5.323, -1.53, 16.27], [-3.71, 0.468, 16.763], [-1.09, 4.83, 16.619], [-8.143, 5.99, 16.817], [-5.652, 2.731, 16.948], [-2.812, 6.977, 17.194], [-7.858, -1.901, 17.419], [-4.038, 4.677, 17.358], [-11.073, 5.886, 17.383], [-6.55, 0.395, 17.402], [-0.899, 1.799, 17.937], [-8.052, 2.928, 18.12], [-5.478, 7.345, 17.994], [-6.313, 4.883, 18.577], [-3.794, 9.35, 18.324], [-8.869, 0.504, 18.513], [-2.34, 3.658, 18.896], [-9.312, 4.913, 19.108], [-4.726, -0.491, 19.083], [-2.825, 1.244, 19.959], [-10.587, 2.582, 19.055], [-7.835, 7.105, 19.228], [-11.013, 7.002, 19.851], [-6.463, 1.571, 19.786], [-3.912, 5.919, 19.638]]}, "structure_relaxed_in_r2scan": {"lattice_angstrom": [[-1.923, 9.993, 0.0], [-9.616, -3.331, 0.0], [-0.666, 2.762, 34.775]], "species": ["Ti", "Ti", "Ti", "Pt", "Pt", "Pt", "Ti", "Ti", "Ti", "Ti", "Ti", "Ti", "Pt", "Pt", "Pt", "Pt", "Pt", "Pt", "Pt", "Si", "Si", "Pt", "Si", "Si", "Si", "Pt", "Pt", "Pt", "Pt", "Si", "Si", "Si", "Pt", "Pt", "Si", "Si", "Si", "Si", "Si", "Si", "Si", "Si", "Si", "Si", "Si", "Si", "Si", "Si", "Si", "Si", "Si", "Si", "Si", "Si", "Si", "Si", "Si", "Si", "Si", "Si", "Si", "Si", "Si", "Si", "Si", "Si", "Si", "Si", "Si", "Si", "Si", "Si", "Si", "Si", "Si", "Si", "Si", "Si", "Si", "Si", "Si", "Si", "Si", "Si", "Si", "Si", "Si", "Si", "Si", "Si", "Si", "Si", "Si", "Si", "Si", "Si", "Si", "Si", "Si", "Si", "Si", "Si", "Si", "Si", "Si", "Si", "Si", "Si", "Si", "Si", "Si", "Si", "Si", "Si", "Si", "Si", "Si", "Si", "Si", "Si", "Si", "Si", "Si", "Si", "Si", "Si", "Si", "Si", "Si", "Si", "Pt", "Pt", "Si", "Si", "Si", "Si", "Pt", "Pt", "Si", "Si", "Pt", "Pt", "Pt", "Si", "Si", "Pt", "Pt", "Pt", "Pt", "Pt", "Pt", "Pt", "Ti", "Ti", "Ti", "Ti", "Ti", "Ti", "Pt", "Pt", "Pt", "Ti", "Ti", "Ti", "Pt", "Pt", "Pt", "Pt", "Pt", "Pt", "Pt", "Pt", "Pt", "Pt", "Pt", "Pt", "Ti", "Ti", "Ti", "Pt", "Pt", "Pt", "Ti", "Ti", "Ti", "Ti", "Ti", "Ti", "Pt", "Pt", "Pt", "Pt", "Pt", "Pt", "Pt", "Pt", "Pt", "Pt", "Pt", "Pt"], "cartesian_positions_angstrom": [[-8.592, 6.214, -14.738], [-1.599, 5.13, -14.708], [-3.944, 0.505, -14.546], [-1.894, 9.925, -14.137], [-6.859, 1.222, -13.891], [-4.1, 5.652, -14.025], [-5.309, 3.245, -13.612], [-7.965, -1.406, -13.642], [-1.594, 2.119, -13.47], [-5.85, 7.646, -13.183], [-8.646, 3.22, -13.264], [-2.442, 7.589, -12.93], [-9.424, 0.7, -13.113], [-6.881, 5.255, -12.951], [-2.329, -0.285, -12.448], [-5.341, -0.368, -12.265], [-9.618, 6.054, -12.266], [-2.37, 4.583, -12.116], [-3.841, 2.0, -11.808], [-4.563, 5.505, -11.639], [-6.439, 1.641, -11.472], [-9.677, -1.971, -11.534], [-6.635, -2.112, -11.216], [-8.068, 4.71, -10.877], [-9.787, 1.479, -10.944], [-5.932, 3.743, -10.721], [-10.148, 3.748, -10.682], [-7.904, -0.023, -10.747], [-3.891, 7.538, -10.611], [-3.906, -0.999, -10.496], [-1.937, 9.102, -10.511], [-1.828, 2.747, -10.558], [-6.688, 6.612, -10.399], [-1.991, 0.398, -9.758], [-5.782, 3.39, -8.368], [-9.657, 3.403, -8.31], [-3.828, 6.753, -8.318], [-7.691, 0.065, -8.385], [-3.926, -0.049, -8.24], [-11.496, 6.63, -8.203], [-1.882, 3.418, -8.229], [-7.619, 6.68, -8.2], [-3.865, 4.511, -7.537], [-5.8, 1.183, -7.515], [-7.648, -2.152, -7.529], [-1.903, 1.203, -7.454], [-7.699, 4.442, -7.451], [-9.565, 1.187, -7.476], [-1.928, 7.764, -7.401], [-5.726, 7.772, -7.385], [-7.693, -2.221, -5.104], [-9.616, 1.11, -5.104], [-5.77, 7.773, -5.104], [-5.77, 1.11, -5.104], [-7.693, 4.442, -5.104], [-1.923, 7.773, -5.104], [-1.923, 1.11, -5.104], [-3.846, 4.442, -5.104], [-5.77, -1.11, -4.318], [-7.693, 2.221, -4.318], [-3.846, 8.883, -4.318], [-3.846, 2.221, -4.318], [-5.77, 5.552, -4.318], [-9.616, 5.552, -4.318], [-9.616, -1.11, -4.318], [-1.923, 5.552, -4.318], [-5.77, -1.11, -1.963], [-7.693, 2.221, -1.963], [-3.846, 8.883, -1.963], [-3.846, 2.221, -1.963], [-5.77, 5.552, -1.963], [-9.616, 5.552, -1.963], [-9.616, -1.11, -1.963], [-1.923, 5.552, -1.963], [-3.846, 0.0, -1.178], [-5.77, 3.331, -1.178], [-1.923, 9.993, -1.178], [-1.923, 3.331, -1.178], [-3.846, 6.662, -1.178], [-7.693, 6.662, -1.178], [-7.693, 0.0, -1.178], [-9.616, 3.331, -1.178], [-3.846, 0.0, 1.178], [-5.77, 3.331, 1.178], [-1.923, 9.993, 1.178], [-1.923, 3.331, 1.178], [-3.846, 6.662, 1.178], [-7.693, 6.662, 1.178], [-7.693, 0.0, 1.178], [-9.616, 3.331, 1.178], [-1.923, 1.11, 1.963], [-3.846, 4.442, 1.963], [-7.693, -2.221, 1.963], [-9.616, 1.11, 1.963], [-1.923, 7.773, 1.963], [-5.77, 7.773, 1.963], [-5.77, 1.11, 1.963], [-7.693, 4.442, 1.963], [-1.923, 1.11, 4.318], [-3.846, 4.442, 4.318], [-7.693, -2.221, 4.318], [-9.616, 1.11, 4.318], [-1.923, 7.773, 4.318], [-5.77, 7.773, 4.318], [-5.77, 1.11, 4.318], [-7.693, 4.442, 4.318], [-9.616, -1.11, 5.104], [-1.923, 5.552, 5.104], [-5.77, -1.11, 5.104], [-7.693, 2.221, 5.104], [-9.616, 5.552, 5.104], [-3.846, 8.883, 5.104], [-3.846, 2.221, 5.104], [-5.77, 5.552, 5.104], [-7.678, 2.241, 7.418], [-9.623, 5.531, 7.436], [-9.553, -1.074, 7.465], [-5.79, 5.555, 7.471], [-5.748, -1.116, 7.467], [-1.794, 5.553, 7.502], [-3.809, 2.277, 7.511], [-3.792, 8.928, 7.496], [-3.804, 6.648, 8.084], [-7.717, 6.652, 8.254], [-5.767, 3.34, 8.31], [-7.602, 0.057, 8.32], [-9.551, -3.282, 8.326], [-9.501, 3.371, 8.366], [-1.856, 3.329, 8.37], [-3.829, 0.049, 8.295], [-2.839, 5.59, 10.03], [-1.933, 0.056, 10.088], [-5.09, 5.261, 10.545], [-8.337, 6.153, 10.531], [-6.647, 2.782, 10.475], [-3.846, 7.732, 10.62], [-7.026, 0.361, 10.622], [-8.875, 3.645, 10.669], [-8.872, -1.166, 10.641], [-4.665, -0.247, 10.574], [-10.787, 6.482, 10.659], [-1.434, 3.171, 10.726], [-6.263, 7.408, 11.169], [-10.263, 1.945, 11.54], [-2.853, 1.58, 11.635], [-1.845, 7.355, 11.996], [-7.07, -2.013, 12.2], [-5.154, 1.599, 12.181], [-6.767, 4.673, 12.125], [-3.904, 4.213, 12.382], [-4.055, 8.814, 12.768], [-9.018, -0.036, 12.776], [-9.362, 5.228, 12.914], [-0.327, 0.768, 13.178], [-7.604, 2.127, 13.042], [-4.995, 6.419, 13.383], [-4.75, -0.947, 13.388], [-1.827, 3.464, 13.73], [-10.165, 2.488, 13.923], [-3.059, 1.162, 13.933], [-7.567, 6.729, 14.102], [-2.258, 7.838, 14.561], [-5.142, 3.425, 14.45], [-7.371, -1.006, 14.636], [-5.656, 0.9, 14.859], [-3.16, 5.333, 14.894], [-10.206, 6.507, 14.981], [-7.701, 4.04, 14.67], [-4.697, 8.05, 15.459], [-9.708, -0.707, 15.542], [-1.29, 0.253, 15.721], [-8.229, 1.539, 15.676], [-5.811, 5.643, 15.828], [-2.827, 2.794, 16.153], [-9.787, 3.944, 16.296], [-5.335, -1.541, 16.27], [-3.72, 0.47, 16.767], [-1.119, 4.832, 16.598], [-8.157, 5.991, 16.802], [-5.637, 2.705, 16.952], [-2.818, 6.971, 17.213], [-7.852, -1.918, 17.432], [-4.052, 4.671, 17.345], [-11.095, 5.856, 17.368], [-6.582, 0.388, 17.376], [-0.909, 1.784, 17.922], [-8.067, 2.914, 18.02], [-5.462, 7.328, 17.979], [-6.33, 4.834, 18.566], [-3.825, 9.359, 18.325], [-8.89, 0.476, 18.47], [-2.365, 3.667, 18.848], [-9.338, 4.927, 19.011], [-4.795, -0.49, 19.061], [-2.876, 1.244, 19.919], [-10.566, 2.576, 19.03], [-7.8, 7.066, 19.215], [-11.039, 6.972, 19.845], [-6.525, 1.567, 19.75], [-3.95, 5.894, 19.644]]}}, {"contact_face": "(011)", "contact_strains_percent": [-2.9, -5.9], "area_angstrom2": 102.5, "formula": "Pt55Si128Ti27", "electron_barrier_eV": 0.71, "hole_barrier_eV": 0.41, "interface_energy_J_per_m2": 0.09, "depth_of_the_deepest_atom_whose_bonding_differs_from_the_bulks_angstrom": 3.9, "k_mesh": [4, 4, 1], "largest_force_eV_per_angstrom": 0.107, "relaxation_settled": true, "thickest_mixed_layer_angstrom": 1.2, "contact_atoms": 82, "contact_atoms_over_3.6_angstrom_from_the_semiconductors": 41, "structure_from_the_learned_potential": {"lattice_angstrom": [[-1.923, 9.993, 0.0], [-9.616, -3.331, 0.0], [1.669, -3.328, 37.305]], "species": ["Ti", "Ti", "Ti", "Pt", "Pt", "Pt", "Ti", "Ti", "Ti", "Ti", "Ti", "Ti", "Pt", "Pt", "Pt", "Pt", "Pt", "Pt", "Pt", "Pt", "Si", "Pt", "Si", "Si", "Si", "Pt", "Si", "Si", "Si", "Si", "Pt", "Si", "Si", "Si", "Si", "Si", "Si", "Si", "Si", "Si", "Si", "Si", "Si", "Si", "Si", "Si", "Si", "Si", "Si", "Si", "Si", "Si", "Si", "Si", "Si", "Si", "Si", "Si", "Si", "Si", "Si", "Si", "Si", "Si", "Si", "Si", "Si", "Si", "Si", "Si", "Si", "Si", "Si", "Si", "Si", "Si", "Si", "Si", "Si", "Si", "Si", "Si", "Si", "Si", "Si", "Si", "Si", "Si", "Si", "Si", "Si", "Si", "Si", "Si", "Si", "Si", "Si", "Si", "Si", "Si", "Si", "Si", "Si", "Si", "Si", "Si", "Si", "Si", "Si", "Si", "Si", "Si", "Si", "Si", "Si", "Si", "Si", "Si", "Si", "Si", "Si", "Si", "Si", "Si", "Si", "Si", "Si", "Si", "Si", "Si", "Si", "Si", "Si", "Si", "Si", "Si", "Si", "Si", "Si", "Si", "Si", "Si", "Si", "Si", "Si", "Si", "Si", "Si", "Pt", "Pt", "Si", "Pt", "Si", "Si", "Pt", "Pt", "Pt", "Pt", "Pt", "Pt", "Pt", "Pt", "Ti", "Ti", "Ti", "Ti", "Ti", "Ti", "Pt", "Pt", "Pt", "Ti", "Ti", "Ti", "Pt", "Pt", "Pt", "Pt", "Pt", "Pt", "Pt", "Pt", "Pt", "Pt", "Pt", "Pt", "Ti", "Ti", "Ti", "Pt", "Pt", "Pt", "Ti", "Ti", "Ti", "Ti", "Ti", "Ti", "Pt", "Pt", "Pt", "Pt", "Pt", "Pt", "Pt", "Pt", "Pt", "Pt", "Pt", "Pt"], "cartesian_positions_angstrom": [[-9.138, 2.903, -14.258], [-2.258, 1.775, -14.106], [-6.694, 7.341, -13.629], [-9.279, -1.917, -13.632], [-6.65, 2.484, -13.685], [-3.935, 6.817, -13.489], [-5.161, 4.506, -13.381], [-7.642, 0.035, -13.453], [-2.794, 9.164, -13.288], [-4.766, 0.477, -13.136], [-9.404, 6.086, -12.815], [-2.275, 4.763, -12.869], [-10.862, 3.845, -12.515], [-5.119, 8.708, -11.872], [-6.21, -1.478, -11.624], [-3.772, 2.748, -11.798], [-7.761, 4.164, -11.778], [-9.426, 1.579, -11.708], [-1.659, 1.071, -11.521], [-5.433, 5.987, -11.264], [-8.744, -2.066, -11.314], [-6.192, 1.329, -11.211], [-3.259, 7.147, -10.975], [-1.422, 3.34, -10.743], [-7.66, 6.37, -10.68], [-11.361, 5.76, -10.612], [-5.657, 3.669, -10.556], [-3.952, 0.484, -10.532], [-8.077, 0.036, -10.472], [-9.661, 3.858, -10.456], [-3.177, 4.914, -10.007], [-1.93, 9.928, -8.378], [-1.867, 3.358, -8.33], [-3.782, 6.625, -8.312], [-7.721, 6.651, -8.318], [-5.808, 3.331, -8.218], [-3.858, 0.046, -8.23], [-9.642, 3.364, -8.17], [-7.735, -0.015, -8.166], [-5.76, 7.756, -7.556], [-1.891, 1.109, -7.505], [-3.861, 4.411, -7.477], [-7.735, -2.266, -7.482], [-1.946, 7.789, -7.422], [-5.797, 1.104, -7.444], [-7.706, 4.466, -7.443], [-9.627, 1.137, -7.433], [-7.693, -2.221, -5.104], [-9.616, 1.11, -5.104], [-5.77, 7.773, -5.104], [-5.77, 1.11, -5.104], [-7.693, 4.442, -5.104], [-1.923, 7.773, -5.104], [-1.923, 1.11, -5.104], [-3.846, 4.442, -5.104], [-5.77, -1.11, -4.318], [-7.693, 2.221, -4.318], [-3.846, 8.883, -4.318], [-3.846, 2.221, -4.318], [-5.77, 5.552, -4.318], [-9.616, 5.552, -4.318], [-9.616, -1.11, -4.318], [-1.923, 5.552, -4.318], [-5.77, -1.11, -1.963], [-7.693, 2.221, -1.963], [-3.846, 8.883, -1.963], [-3.846, 2.221, -1.963], [-5.77, 5.552, -1.963], [-9.616, 5.552, -1.963], [-9.616, -1.11, -1.963], [-1.923, 5.552, -1.963], [-3.846, 0.0, -1.178], [-5.77, 3.331, -1.178], [-1.923, 9.993, -1.178], [-1.923, 3.331, -1.178], [-3.846, 6.662, -1.178], [-7.693, 6.662, -1.178], [-7.693, 0.0, -1.178], [-9.616, 3.331, -1.178], [-3.846, 0.0, 1.178], [-5.77, 3.331, 1.178], [-1.923, 9.993, 1.178], [-1.923, 3.331, 1.178], [-3.846, 6.662, 1.178], [-7.693, 6.662, 1.178], [-7.693, 0.0, 1.178], [-9.616, 3.331, 1.178], [-1.923, 1.11, 1.963], [-3.846, 4.442, 1.963], [-7.693, -2.221, 1.963], [-9.616, 1.11, 1.963], [-1.923, 7.773, 1.963], [-5.77, 7.773, 1.963], [-5.77, 1.11, 1.963], [-7.693, 4.442, 1.963], [-1.923, 1.11, 4.318], [-3.846, 4.442, 4.318], [-7.693, -2.221, 4.318], [-9.616, 1.11, 4.318], [-1.923, 7.773, 4.318], [-5.77, 7.773, 4.318], [-5.77, 1.11, 4.318], [-7.693, 4.442, 4.318], [-9.616, -1.11, 5.104], [-1.923, 5.552, 5.104], [-5.77, -1.11, 5.104], [-7.693, 2.221, 5.104], [-9.616, 5.552, 5.104], [-3.846, 8.883, 5.104], [-3.846, 2.221, 5.104], [-5.77, 5.552, 5.104], [-1.932, 5.552, 7.44], [-9.599, -1.121, 7.443], [-3.889, 2.214, 7.455], [-3.836, 8.894, 7.46], [-7.704, 2.213, 7.461], [-9.607, 5.547, 7.472], [-5.787, -1.119, 7.478], [-5.789, 5.566, 7.492], [-1.93, 3.308, 8.126], [-3.851, -0.011, 8.238], [-9.626, 3.316, 8.241], [-3.838, 6.674, 8.248], [-9.598, -3.329, 8.262], [-7.704, 0.003, 8.288], [-5.807, 3.337, 8.287], [-7.714, 6.671, 8.335], [-1.912, 3.296, 10.436], [-3.84, -0.036, 10.59], [-9.614, 3.299, 10.591], [-3.81, 6.672, 10.61], [-9.577, -3.304, 10.63], [-7.751, 0.026, 10.663], [-5.857, 3.342, 10.668], [-7.744, 6.653, 10.736], [-3.831, 4.391, 11.204], [-5.762, 1.081, 11.38], [-5.745, 7.737, 11.403], [-1.918, 1.118, 11.331], [-1.864, 7.793, 11.403], [-9.734, 1.091, 11.448], [-7.788, 4.423, 11.572], [-7.732, -2.141, 11.575], [-3.332, 4.429, 13.451], [-10.894, 4.94, 13.664], [-5.545, 0.85, 13.716], [-5.397, 7.745, 13.737], [-1.616, 1.471, 13.654], [-0.988, 3.978, 13.654], [-8.432, 4.445, 13.853], [-7.998, -1.713, 13.967], [-3.389, 0.059, 14.481], [-9.254, 2.33, 14.5], [-7.077, 6.19, 14.565], [-5.721, -1.469, 14.84], [-5.973, 2.99, 14.762], [-7.686, 0.538, 14.896], [-4.772, 5.457, 14.927], [-3.355, 7.746, 15.026], [-9.664, -3.179, 15.02], [-3.124, 2.821, 15.17], [-10.324, 4.184, 15.871], [-2.246, 5.391, 15.943], [-9.168, 6.588, 16.203], [-10.052, -0.652, 15.914], [-4.936, 1.158, 16.354], [-7.756, 3.82, 16.572], [-5.487, 8.559, 16.727], [-9.218, 1.665, 16.947], [-2.145, 0.798, 16.969], [-6.589, 6.092, 16.929], [-4.779, 4.013, 17.306], [-7.424, -0.37, 17.399], [-2.411, 8.621, 17.542], [-9.122, -2.267, 17.78], [-4.058, 6.64, 17.698], [-6.643, 2.085, 18.12], [-9.619, 4.873, 18.462], [-2.137, 3.548, 17.677], [-5.183, -0.451, 18.547], [-3.944, 1.905, 18.801], [-8.423, 7.261, 18.58], [-1.517, 5.992, 18.652], [-2.543, -0.852, 19.164], [-6.974, 4.665, 19.227], [-9.492, 0.199, 19.238], [-1.538, 1.558, 19.682], [-6.052, 7.079, 19.563], [-8.682, 2.68, 19.72], [-1.832, 9.402, 20.159], [-4.075, 4.754, 19.742], [-7.003, 0.552, 20.516], [-3.207, 7.137, 20.239], [-5.705, 2.9, 20.478], [-8.219, -1.732, 20.267], [-4.32, 0.233, 21.027], [-8.797, 5.644, 20.926], [-1.656, 4.564, 20.907], [-10.572, 3.688, 21.384], [-3.377, 2.643, 21.509], [-5.911, -2.0, 21.361], [-4.934, 8.168, 21.823], [-7.5, 3.749, 22.12], [-10.001, -0.737, 21.956], [-1.754, 0.414, 22.15], [-6.103, 5.87, 22.065], [-8.926, 1.611, 22.246], [-5.792, 1.679, 22.807], [-8.362, -2.841, 22.727], [-3.306, 5.837, 22.555]]}, "structure_relaxed_in_r2scan": {"lattice_angstrom": [[-1.923, 9.993, 0.0], [-9.616, -3.331, 0.0], [1.812, -3.285, 37.202]], "species": ["Ti", "Ti", "Ti", "Pt", "Pt", "Pt", "Ti", "Ti", "Ti", "Ti", "Ti", "Ti", "Pt", "Pt", "Pt", "Pt", "Pt", "Pt", "Pt", "Pt", "Si", "Pt", "Si", "Si", "Si", "Pt", "Si", "Si", "Si", "Si", "Pt", "Si", "Si", "Si", "Si", "Si", "Si", "Si", "Si", "Si", "Si", "Si", "Si", "Si", "Si", "Si", "Si", "Si", "Si", "Si", "Si", "Si", "Si", "Si", "Si", "Si", "Si", "Si", "Si", "Si", "Si", "Si", "Si", "Si", "Si", "Si", "Si", "Si", "Si", "Si", "Si", "Si", "Si", "Si", "Si", "Si", "Si", "Si", "Si", "Si", "Si", "Si", "Si", "Si", "Si", "Si", "Si", "Si", "Si", "Si", "Si", "Si", "Si", "Si", "Si", "Si", "Si", "Si", "Si", "Si", "Si", "Si", "Si", "Si", "Si", "Si", "Si", "Si", "Si", "Si", "Si", "Si", "Si", "Si", "Si", "Si", "Si", "Si", "Si", "Si", "Si", "Si", "Si", "Si", "Si", "Si", "Si", "Si", "Si", "Si", "Si", "Si", "Si", "Si", "Si", "Si", "Si", "Si", "Si", "Si", "Si", "Si", "Si", "Si", "Si", "Si", "Si", "Si", "Pt", "Pt", "Si", "Pt", "Si", "Si", "Pt", "Pt", "Pt", "Pt", "Pt", "Pt", "Pt", "Pt", "Ti", "Ti", "Ti", "Ti", "Ti", "Ti", "Pt", "Pt", "Pt", "Ti", "Ti", "Ti", "Pt", "Pt", "Pt", "Pt", "Pt", "Pt", "Pt", "Pt", "Pt", "Pt", "Pt", "Pt", "Ti", "Ti", "Ti", "Pt", "Pt", "Pt", "Ti", "Ti", "Ti", "Ti", "Ti", "Ti", "Pt", "Pt", "Pt", "Pt", "Pt", "Pt", "Pt", "Pt", "Pt", "Pt", "Pt", "Pt"], "cartesian_positions_angstrom": [[-9.242, 2.873, -14.21], [-2.382, 1.754, -14.118], [-6.737, 7.287, -13.638], [-9.349, -1.957, -13.558], [-6.73, 2.462, -13.658], [-3.958, 6.773, -13.557], [-5.23, 4.482, -13.391], [-7.764, 0.046, -13.455], [-2.911, 9.128, -13.301], [-4.873, 0.381, -13.071], [-9.502, 6.012, -12.778], [-2.339, 4.706, -12.936], [-11.004, 3.761, -12.434], [-5.146, 8.667, -11.879], [-6.349, -1.667, -11.818], [-3.806, 2.76, -11.83], [-7.814, 4.145, -11.757], [-9.518, 1.525, -11.698], [-1.718, 1.057, -11.518], [-5.473, 5.966, -11.292], [-8.808, -2.095, -11.242], [-6.182, 1.29, -11.122], [-3.384, 7.208, -10.868], [-1.505, 3.319, -10.726], [-7.695, 6.331, -10.674], [-11.414, 5.738, -10.562], [-5.696, 3.638, -10.567], [-3.935, 0.462, -10.515], [-8.098, 0.012, -10.492], [-9.719, 3.841, -10.463], [-3.271, 4.918, -10.011], [-1.93, 9.94, -8.346], [-1.888, 3.365, -8.317], [-3.787, 6.642, -8.276], [-7.712, 6.652, -8.314], [-5.815, 3.341, -8.216], [-3.855, 0.043, -8.218], [-9.647, 3.36, -8.179], [-7.728, -0.007, -8.179], [-5.761, 7.76, -7.544], [-1.896, 1.118, -7.502], [-3.87, 4.426, -7.465], [-7.726, -2.257, -7.485], [-1.938, 7.791, -7.412], [-5.796, 1.116, -7.452], [-7.713, 4.47, -7.444], [-9.631, 1.133, -7.441], [-7.693, -2.221, -5.104], [-9.616, 1.11, -5.104], [-5.77, 7.773, -5.104], [-5.77, 1.11, -5.104], [-7.693, 4.442, -5.104], [-1.923, 7.773, -5.104], [-1.923, 1.11, -5.104], [-3.846, 4.442, -5.104], [-5.77, -1.11, -4.318], [-7.693, 2.221, -4.318], [-3.846, 8.883, -4.318], [-3.846, 2.221, -4.318], [-5.77, 5.552, -4.318], [-9.616, 5.552, -4.318], [-9.616, -1.11, -4.318], [-1.923, 5.552, -4.318], [-5.77, -1.11, -1.963], [-7.693, 2.221, -1.963], [-3.846, 8.883, -1.963], [-3.846, 2.221, -1.963], [-5.77, 5.552, -1.963], [-9.616, 5.552, -1.963], [-9.616, -1.11, -1.963], [-1.923, 5.552, -1.963], [-3.846, 0.0, -1.178], [-5.77, 3.331, -1.178], [-1.923, 9.993, -1.178], [-1.923, 3.331, -1.178], [-3.846, 6.662, -1.178], [-7.693, 6.662, -1.178], [-7.693, 0.0, -1.178], [-9.616, 3.331, -1.178], [-3.846, 0.0, 1.178], [-5.77, 3.331, 1.178], [-1.923, 9.993, 1.178], [-1.923, 3.331, 1.178], [-3.846, 6.662, 1.178], [-7.693, 6.662, 1.178], [-7.693, 0.0, 1.178], [-9.616, 3.331, 1.178], [-1.923, 1.11, 1.963], [-3.846, 4.442, 1.963], [-7.693, -2.221, 1.963], [-9.616, 1.11, 1.963], [-1.923, 7.773, 1.963], [-5.77, 7.773, 1.963], [-5.77, 1.11, 1.963], [-7.693, 4.442, 1.963], [-1.923, 1.11, 4.318], [-3.846, 4.442, 4.318], [-7.693, -2.221, 4.318], [-9.616, 1.11, 4.318], [-1.923, 7.773, 4.318], [-5.77, 7.773, 4.318], [-5.77, 1.11, 4.318], [-7.693, 4.442, 4.318], [-9.616, -1.11, 5.104], [-1.923, 5.552, 5.104], [-5.77, -1.11, 5.104], [-7.693, 2.221, 5.104], [-9.616, 5.552, 5.104], [-3.846, 8.883, 5.104], [-3.846, 2.221, 5.104], [-5.77, 5.552, 5.104], [-1.931, 5.555, 7.44], [-9.601, -1.114, 7.443], [-3.887, 2.217, 7.456], [-3.83, 8.891, 7.463], [-7.701, 2.219, 7.461], [-9.604, 5.549, 7.474], [-5.784, -1.115, 7.473], [-5.786, 5.565, 7.498], [-1.932, 3.314, 8.13], [-3.846, -0.009, 8.22], [-9.626, 3.315, 8.232], [-3.836, 6.671, 8.25], [-9.594, -3.322, 8.254], [-7.703, 0.008, 8.266], [-5.804, 3.337, 8.291], [-7.712, 6.679, 8.325], [-1.915, 3.299, 10.447], [-3.83, -0.037, 10.57], [-9.611, 3.303, 10.585], [-3.812, 6.668, 10.616], [-9.575, -3.296, 10.623], [-7.753, 0.018, 10.639], [-5.848, 3.338, 10.68], [-7.743, 6.671, 10.729], [-3.829, 4.39, 11.236], [-5.762, 1.063, 11.342], [-5.742, 7.749, 11.385], [-1.92, 1.114, 11.327], [-1.865, 7.795, 11.385], [-9.713, 1.094, 11.413], [-7.781, 4.439, 11.525], [-7.734, -2.131, 11.57], [-3.383, 4.384, 13.5], [-10.891, 4.972, 13.627], [-5.561, 0.84, 13.672], [-5.431, 7.732, 13.719], [-1.564, 1.447, 13.642], [-1.007, 3.946, 13.602], [-8.477, 4.459, 13.79], [-8.013, -1.661, 13.968], [-3.39, 0.052, 14.378], [-9.296, 2.33, 14.423], [-7.11, 6.218, 14.492], [-5.74, -1.421, 14.893], [-5.845, 3.02, 14.724], [-7.661, 0.591, 14.872], [-4.798, 5.514, 14.941], [-3.346, 7.788, 14.986], [-9.638, -3.179, 15.016], [-3.047, 2.718, 15.148], [-10.34, 4.159, 15.809], [-2.282, 5.415, 15.842], [-9.158, 6.573, 16.123], [-10.02, -0.624, 15.918], [-4.914, 1.142, 16.289], [-7.701, 3.827, 16.459], [-5.471, 8.59, 16.712], [-9.206, 1.704, 16.868], [-2.11, 0.769, 16.956], [-6.627, 6.122, 16.883], [-4.749, 4.049, 17.262], [-7.387, -0.372, 17.356], [-2.381, 8.601, 17.504], [-9.09, -2.264, 17.697], [-4.092, 6.67, 17.686], [-6.63, 2.096, 18.007], [-9.552, 4.85, 18.361], [-2.176, 3.591, 17.694], [-5.14, -0.539, 18.521], [-3.962, 1.851, 18.717], [-8.43, 7.244, 18.535], [-1.536, 6.081, 18.481], [-2.499, -0.848, 19.182], [-6.946, 4.659, 19.166], [-9.434, 0.179, 19.118], [-1.516, 1.54, 19.536], [-6.024, 7.055, 19.508], [-8.665, 2.651, 19.626], [-1.768, 9.368, 20.083], [-4.102, 4.781, 19.706], [-6.998, 0.562, 20.459], [-3.172, 7.132, 20.204], [-5.693, 2.875, 20.38], [-8.18, -1.751, 20.19], [-4.318, 0.227, 20.974], [-8.785, 5.638, 20.852], [-1.628, 4.563, 20.716], [-10.53, 3.672, 21.348], [-3.356, 2.667, 21.388], [-5.899, -1.983, 21.293], [-4.913, 8.123, 21.794], [-7.548, 3.68, 21.96], [-9.971, -0.793, 21.771], [-1.79, 0.402, 21.991], [-6.143, 5.832, 22.015], [-8.958, 1.558, 22.21], [-5.762, 1.718, 22.74], [-8.332, -2.865, 22.654], [-3.278, 5.802, 22.459]]}}], "notes_on_the_results": {"notes": ["the chemical potentials given are in the middle of the range that the two crystals allow; the search could add or remove atoms at those, as if from a reservoir, and the interface energy includes what that gained; had the two crystals been their only source, with pure elements left over, the same cells would give about 0.9 J/m², or less if those elements reacted in turn", "at hole barriers under 0.25 eV the Fermi level is inside r²SCAN's own valence band, whose holes may hold the barrier up", "in 2 of its 4 cells the two crystals have mixed, so the interface isn't abrupt: the barrier there is that of the mixed layer found, and not of the contact's own crystal and face, and the interface energy includes the heat of that reaction, as far as this thin cell and short search let it go"]}, "run_times": ["structure search with the learned potential PET-MAD, 4 runs (144 to 210 atoms): 666 to 1,486 s each on 16 vCPUs (AMD EPYC).", "r²SCAN relaxation in our DFT code, 4 runs (144 to 210 atoms): 120 to 530 s each on 16 vCPUs (AMD EPYC, Intel Xeon).", "r²SCAN single point in our DFT code (161 atoms): 1,502 s on 16 vCPUs (Intel Xeon).", "r²SCAN single point in our DFT code (144 atoms): 165 s on 16 vCPUs (AMD EPYC).", "r²SCAN single point in our DFT code, 2 runs (200 to 210 atoms): 191 to 230 s each on 60 vCPUs (AMD EPYC)."]}